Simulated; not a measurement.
{"subject": "Diffusion of one Ni adatom on bare wurtzite ZnO(10-10)", "series": ["Adatoms on bare wurtzite ZnO(10-10), in which the adatom changes", "Ni adatoms on bare faces of compounds and semiconductors, in which the substrate changes"], "substrate": "The cell has Zn₆₄O₆₄ and one adatom, in 12.90 × 10.39 Å at 90°, and is 24.8 Å high. The slab was cut from the bulk crystal, with 4 bilayers, of which the lowest 2 are held. Its back is bare. Its lattice constants are r²SCAN+rVV10's. The clean slab was relaxed in each semilocal method, also from one random shake, which found nothing lower by over 0.02 eV.", "method": {"r²SCAN+rVV10": "Plane-wave PAW in the DFT code, with a cutoff of 570 eV (the middle of a smooth one), 2 × 2 k-points shifted off Γ, Gaussian smearing of 0.01 eV extrapolated to zero, and a dipole correction. Spin is collinear, with a free moment. Each site and saddle is converged to 0.03 eV/Å on DFT's own forces, and each saddle's DFT curvature along its path is negative or nearly zero, unless a doubt says otherwise. Forces had an SCF tolerance of 1e-6 eV an atom, which is looser than the default. Each energy had the default, and the program's search for lower electronic states.", "rev-vdW-DF2": "Converged in the same way in the same cell, with a cutoff of 510 eV. Its points began at r²SCAN+rVV10's, and it had no search of its own for other sites or paths.", "PBEsol": "Converged in the same way in the same cell, with a cutoff of 510 eV. Its points began at r²SCAN+rVV10's, and it had no search of its own for other sites or paths.", "HSE06+D3(BJ)": "Single points on r²SCAN+rVV10's structures, at 510 eV, with the search for lower electronic states. D3 has its published weights, under which its coefficients can jump along a path, so the barriers are HSE06's without it. Only each route's highest saddle was repeated.", "search": "The learned potential PET-OMat-S v1.0.0, corrected to this case's 51 r²SCAN+rVV10 points, proposed the structures. From 18 unlike places it found 4 sites and traced 9 paths between sites. Exchange with the surface's atoms isn't covered. Every energy here is DFT's, but which sites a saddle joins, and the stability of each point in other directions, rest on that corrected potential. Further rounds let routes stop at minima beneath the surface that lie above the lowest site, but DFT converged no lower route, so the sites and routes are the earlier rounds'.", "left_out": "The energies have no zero-point or thermal part, and no spin–orbit coupling. The cell is neutral, and the surface has no defects but those named."}, "known_errors": ["Against 87 measured barriers on flat faces, mostly of metals, r²SCAN+rVV10's median error is 26% (0.08 eV), more often too high than too low, which misses our mark of 20%. Between cases that share an adatom or a substrate and differ by over 0.1 eV, it has the right order in 169 of 186 pairs, with a mean error of 47% of the mean difference. The measurements have errors too, and those of different laboratories sometimes differ severalfold. Only 9 of them aren't on metals (Ge(001), Si(001), TiO2(110), graphene), and there the median error is 31% (0.09 eV), or 26% in PBEsol.", "Against 26 measured adsorption energies of metal atoms, nearly all on metals, r²SCAN+rVV10's median error is 26% (0.53 eV; always guessing the measured median gives 15%), and it binds too strongly in 21. That misses our mark of 10%.", "A harder search from other starts, begun on another potential, was made for 19 random cases of this sort (4 slower ones, on the less symmetric faces above all, had not ended, and may do worse). It changed 1 of 18 barriers by over 0.03 eV (+0.12 eV), and 3 more had a value in only one of the searches. Rearranged structures are only met by chance, and it met one over 0.1 eV below the usual search's lowest in 4 of those cases. In one its lowest site was 0.1 eV (3%) lower.", "Thicker or wider slabs of this sort weren't tried with an adatom."], "meanings": "An adsorption energy is from the clean slab and the free atom, and is negative where the atom binds. A barrier for hopping is the highest saddle on the lowest route that was found from the adatom's lowest site to a copy of it, less that site's energy. A structure counts as rearranged, and not as a site, if an atom of the slab has left its place, or if the adatom lies over 2 Å below where it would touch the slab from above (by covalent radii).", "doubts": ["Some of these results are doubtful; see the notes after them."], "energies_eV": {"barrier for hopping, in the easiest direction": {"r²SCAN+rVV10": 0.314, "rev-vdW-DF2": 0.404, "PBEsol": 0.529, "HSE06": 0.221}, "barrier for hopping, in any other direction": {"r²SCAN+rVV10": 1.319, "rev-vdW-DF2": 1.449, "PBEsol": 1.316, "HSE06": 1.268}, "adsorption energy": {"r²SCAN+rVV10": -2.557, "rev-vdW-DF2": -2.536, "PBEsol": -2.85, "HSE06+D3(BJ)": -2.059}, "adsorption energy in the rearranged structure": {"r²SCAN+rVV10": -2.858}}, "agreement_between_methods": ["The barrier for hopping spans 0.308 eV among these 4 methods, or 84% of their mean size.", "The adsorption energy spans 0.791 eV among these 4 methods, or 32% of their mean size.", "They agree on the sign of each energy that more than one of them gives."], "rates_per_second": {"about": "At 25, 100, 250 and 400 °C, for crossing one copy of that saddle from the site that its barrier counts from, by transition-state theory with no tunnelling or recrossing. Every method takes r²SCAN+rVV10's prefactors, which treat the adatom alone, on a held slab, as a quantum harmonic oscillator. The prefactors haven't been checked against measurements, and an error of 0.1 eV in a barrier changes a rate 49-fold at 25 °C and 5.6-fold at 400 °C.", "hopping, in the easiest direction": {"prefactor": "4.2e12, 4.2e12, 4.2e12, 4.2e12 (from vibrations of 3.3, 5.7 and 5.8 THz at the site, and 4.0 and 6.6 THz across the saddle)", "r²SCAN+rVV10": "2.1e7, 2.4e8, 4.0e9, 1.9e10", "rev-vdW-DF2": "6.3e5, 1.5e7, 5.4e8, 4.0e9", "PBEsol": "4.9e3, 3.0e5, 3.4e7, 4.6e8", "HSE06": "7.8e8, 4.4e9, 3.1e10, 9.3e10", "fastest_over_slowest": "1.6e5, 1.4e4, 9.3e2, 2.0e2"}, "hopping, in any other direction": {"prefactor": "6.0e12, 5.9e12, 5.8e12, 5.8e12 (from vibrations of 3.3, 5.7 and 5.8 THz at the site, and 4.3 and 4.5 THz across the saddle)", "r²SCAN+rVV10": "3.0e-10, 9.0e-6, 1.1e0, 7.7e2", "rev-vdW-DF2": "1.9e-12, 1.6e-7, 6.4e-2, 8.2e1", "PBEsol": "3.4e-10, 9.9e-6, 1.2e0, 8.1e2", "HSE06": "2.2e-9, 4.4e-5, 3.5e0, 1.9e3", "fastest_over_slowest": "1.1e3, 2.8e2, 55, 23"}}, "routes_in_r²SCAN+rVV10": {"barrier for hopping, in the easiest direction": "The route runs along [1-210]. On the corrected potential the route has 2 moves, of 2.3 and 2.3 Å, and advances by (-3.2, 0.0) Å.", "barrier for hopping, in any other direction": "The route runs across [1-210]. On the corrected potential the route has 2 moves, of 3.3 and 2.2 Å, and advances by (0.0, -5.2) Å."}, "sites_and_saddles_in_r²SCAN+rVV10": {"lowest site": {"nearest_neighbours_A": "2 O at 1.96, 1 Zn at 2.54, 1 Zn at 2.55, 1 Zn at 2.58", "height_over_the_clean_slab's_outermost_atom_A": 1.24, "most_displaced_atom_of_the_slab": "Zn, by 0.29 Å", "adatom's_Bader_charge_e": 0.45, "adatom's_Hirshfeld_moment_muB": 1.43, "cell's_moment_muB": 2.0, "highest_filled_and_lowest_empty_level_at_the_sampled_k_points_from_the_vacuum_eV": {"r²SCAN+rVV10": [-4.44, -4.06], "HSE06+D3(BJ)": [-4.31, -3.67]}, "atoms_around_the_adatom_A": "Ni 0.00 0.00 0.00; O -1.48 0.44 -1.20; O 1.48 0.43 -1.20; Zn -1.52 -1.52 -1.36; Zn 1.52 -1.52 -1.36; Zn 0.00 1.10 -2.34; O 0.00 -2.23 -2.32; O 0.00 3.03 -2.24; Zn -3.19 1.00 -2.01; Zn 3.19 1.00 -2.01; O 0.00 0.38 -4.12"}, "saddle of the hop in the easiest direction": {"energy_over_the_lowest_site_eV": 0.314, "nearest_neighbours_A": "1 O at 1.92, 1 Zn at 2.52, 1 Zn at 2.54", "height_over_the_clean_slab's_outermost_atom_A": 1.28, "most_displaced_atom_of_the_slab": "Zn, by 0.56 Å", "adatom's_Bader_charge_e": 0.39, "adatom's_Hirshfeld_moment_muB": 1.69, "cell's_moment_muB": 2.0, "highest_filled_and_lowest_empty_level_at_the_sampled_k_points_from_the_vacuum_eV": {"r²SCAN+rVV10": [-4.98, -4.17], "HSE06+D3(BJ)": [-5.0, -3.63]}, "adatom's_rough_share_of_the_motion_along_the_path": 0.73, "atoms_around_the_adatom_A": "Ni 0.00 0.00 0.00; O 0.92 -1.09 -1.29; Zn 0.84 2.08 -1.14; Zn -0.65 -0.41 -2.42; O -2.06 -0.98 -1.19; O -0.66 1.52 -2.40; Zn 2.62 -0.43 -2.09; Zn 0.98 -2.94 -1.63; Zn -2.20 2.31 -1.58; O 2.53 1.51 -2.17; Zn -2.20 -2.81 -1.58"}, "saddle of the hop in another direction": {"energy_over_the_lowest_site_eV": 1.319, "nearest_neighbours_A": "1 O at 2.26, 1 Zn at 2.36, 1 Zn at 2.37", "height_over_the_clean_slab's_outermost_atom_A": 1.31, "most_displaced_atom_of_the_slab": "Zn, by 0.22 Å", "adatom's_Bader_charge_e": 0.26, "adatom's_Hirshfeld_moment_muB": 1.71, "cell's_moment_muB": 2.0, "highest_filled_and_lowest_empty_level_at_the_sampled_k_points_from_the_vacuum_eV": {"r²SCAN+rVV10": [-5.08, -4.25], "HSE06+D3(BJ)": [-4.96, -3.78]}, "adatom's_rough_share_of_the_motion_along_the_path": 0.85, "atoms_around_the_adatom_A": "Ni 0.00 0.00 0.00; O 0.10 -0.62 -2.17; Zn -1.71 0.05 -1.62; Zn 1.85 0.13 -1.48; O -1.48 1.88 -1.28; O 1.73 1.99 -1.32; Zn 0.10 2.52 -2.16; Zn 0.11 -2.61 -2.10; O -1.52 -3.23 -1.32; O 1.71 -3.27 -1.31; O -3.25 -0.72 -2.35; O 3.35 -0.69 -2.29; Zn 0.10 -0.04 -4.12"}, "other site 1": {"energy_over_the_lowest_site_eV": 0.178, "nearest_neighbours_A": "1 O at 1.86, 1 Zn at 2.41", "height_over_the_clean_slab's_outermost_atom_A": 1.43, "most_displaced_atom_of_the_slab": "Zn, by 0.52 Å", "adatom's_Bader_charge_e": 0.32, "adatom's_Hirshfeld_moment_muB": 1.72, "cell's_moment_muB": 2.0, "highest_filled_and_lowest_empty_level_at_the_sampled_k_points_from_the_vacuum_eV": {"r²SCAN+rVV10": [-5.18, -4.08]}, "atoms_around_the_adatom_A": "Ni 0.00 0.00 0.00; O 0.00 -1.24 -1.39; Zn 0.00 2.03 -1.29; Zn 1.66 -0.54 -2.33; Zn -1.66 -0.54 -2.33; O 1.60 1.39 -2.41; O -1.60 1.39 -2.41; Zn 0.00 -3.09 -1.76; O 3.20 -1.22 -1.42; O -3.20 -1.22 -1.42; O 0.00 3.91 -1.45"}, "rearranged structure": {"energy_over_the_lowest_site_eV": -0.301, "nearest_neighbours_A": "1 O at 1.85, 2 O at 1.99, 1 Zn at 2.44", "height_over_the_clean_slab's_outermost_atom_A": 0.11, "most_displaced_atom_of_the_slab": "Zn, by 2.80 Å, with its neighbours 1 O at 2.02, 1 Ni at 2.44 Å", "adatom's_Bader_charge_e": 1.0, "adatom's_Hirshfeld_moment_muB": 1.61, "cell's_moment_muB": 2.0, "highest_filled_and_lowest_empty_level_at_the_sampled_k_points_from_the_vacuum_eV": {"r²SCAN+rVV10": [-5.23, -4.07]}, "atoms_around_the_adatom_A": "Ni 0.00 0.00 0.00; O 0.00 1.84 -0.19; O 1.54 -0.71 -1.05; O -1.54 -0.71 -1.05; Zn 0.00 -1.99 1.41; Zn 1.61 2.45 -0.96; Zn -1.62 2.45 -0.96; Zn -3.18 0.06 -0.44; Zn 3.18 0.06 -0.44; Zn 1.61 -2.67 -0.99; Zn -1.62 -2.67 -0.99; Zn -1.57 -0.08 -2.94; Zn 1.57 -0.08 -2.94; O 0.00 -3.38 -0.06; O 3.22 1.88 -0.12; O -3.22 1.88 -0.12; O 1.62 1.88 -2.90; O -1.62 1.88 -2.90; O 0.00 -0.74 -3.88"}}, "clean_surface": {"band_edges_on_a_Γ_centred_2x2_mesh_from_the_vacuum_eV": {"r²SCAN+rVV10": [-5.91, -4.65], "HSE06+D3(BJ)": [-6.7, -4.17]}, "the_same_at_the_k_points_of_the_adatom's_runs,_which_can_miss_the_edges": {"r²SCAN+rVV10": [-6.07, -4.2], "HSE06+D3(BJ)": [-6.86, -3.74]}}, "free_atom": {"moment_muB": {"r²SCAN+rVV10": 2.0, "rev-vdW-DF2": 2.0, "PBEsol": 2.0, "HSE06+D3(BJ)": 2.0}}, "notes_on_the_results": {"doubts": ["The search met a structure in which the atom has gone beneath the surface, or displaced or reacted with its atoms, and which is 0.30 eV lower in r²SCAN+rVV10. So any barriers are those of a metastable adatom, and the barrier to that structure, which wasn't calculated, may be lower.", "For the free atom, the program warned in rev-vdW-DF2 that it couldn't confirm the electronic state as the lowest.", "For the lowest site, the program warned in HSE06+D3(BJ) that D3's coefficients switch near this geometry, which affects the adsorption energy.", "In rev-vdW-DF2 and PBEsol the spin differs between a site and its saddle. The barrier assumes that it changes freely, and a crossing of the two states elsewhere on the path could lie higher.", "In PBEsol the spin differs between a site and its saddle. The barrier assumes that it changes freely, and a crossing of the two states elsewhere on the path could lie higher."]}, "run_times": ["r²SCAN+rVV10 relaxation of a clean slab (128 atoms): 177 s on 16 vCPUs (AMD EPYC).", "search for sites and paths on the learned potential PET-OMat-S v1.0.0 (129 atoms): 124 s on 16 vCPUs (AMD EPYC).", "r²SCAN+rVV10 single points that steer the search in the DFT code, 13 runs (129 atoms): 23 to 57 s each on one H100.", "search for sites and paths on the learned potential PET-OMat-S v1.0.0, corrected to the DFT points so far, 8 runs (129 atoms): 238 to 722 s each on 16 vCPUs (AMD EPYC, Intel Xeon).", "r²SCAN+rVV10 points that settle a minimum, and its search for lower states, in the DFT code, 3 runs (129 atoms): 52 to 165 s each on one H100.", "r²SCAN+rVV10 points that settle a saddle, and its search for lower states, in the DFT code, 3 runs (129 atoms): 110 to 278 s each on one H100.", "r²SCAN+rVV10 single point of a clean slab, with the search for lower states, in the DFT code (128 atoms): 124 s on 16 vCPUs (AMD EPYC).", "r²SCAN+rVV10 states of a free atom in the DFT code (1 atoms): 123 s on 8 vCPUs (AMD EPYC).", "r²SCAN+rVV10 single point of a clean slab, for its band edges, in the DFT code (128 atoms): 7 s on one H200.", "r²SCAN+rVV10 single points for the adatom's vibrations in the DFT code, 3 runs (129 atoms): 40 to 60 s each on one H100.", "rev-vdW-DF2 relaxation of a clean slab, 2 runs (128 atoms): 33 to 136 s each on 16 vCPUs (AMD EPYC).", "rev-vdW-DF2 single point of a clean slab, with the search for lower states, in the DFT code (128 atoms): 88 s on 16 vCPUs (AMD EPYC).", "rev-vdW-DF2 states of a free atom in the DFT code (1 atoms): 324 s on 8 vCPUs (AMD EPYC).", "rev-vdW-DF2 points that settle a minimum, and its search for lower states, in the DFT code, 2 runs (129 atoms): 54 to 62 s each on one H100.", "rev-vdW-DF2 points that settle a saddle, and its search for lower states, in the DFT code, 2 runs (129 atoms): 65 to 70 s each on one H100.", "PBEsol relaxation of a clean slab, 2 runs (128 atoms): 18 to 107 s each on 16 vCPUs (AMD EPYC).", "PBEsol single point of a clean slab, with the search for lower states, in the DFT code (128 atoms): 101 s on 16 vCPUs (AMD EPYC).", "PBEsol states of a free atom in the DFT code (1 atoms): 27 s on 8 vCPUs (AMD EPYC).", "PBEsol points that settle a minimum, and its search for lower states, in the DFT code, 2 runs (129 atoms): 49 to 63 s each on one H100.", "PBEsol points that settle a saddle, and its search for lower states, in the DFT code, 2 runs (129 atoms): 52 to 74 s each on one H100.", "HSE06+D3(BJ) single point of a clean slab, with the search for lower states, in the DFT code (128 atoms): 51 s on one H200.", "HSE06+D3(BJ) states of a free atom in the DFT code (1 atoms): 253 s on 8 vCPUs (AMD EPYC).", "HSE06+D3(BJ) single point of a clean slab, for its band edges, in the DFT code (128 atoms): 11 s on one H200.", "HSE06+D3(BJ) single points, with the search for lower states, in the DFT code (129 atoms): 267 s on one H100."]}